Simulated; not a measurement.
{"material": "amorphous Mg₀.₅Nd₀.₅O₀.₉₁N₀.₂₃ on GaSb", "family": "amorphous insulators on silicon, germanium and other cubic channels", "design": {"channel": "GaSb", "host": "Mg", "guest": "Nd", "share": 0.5, "nitrogen": 0.2}, "what": "one periodic stack of amorphous Mg₀.₅Nd₀.₅O₀.₉₁N₀.₂₃ and GaSb(001), with two interfaces", "formula": "Ga48Mg39Nd39N21O78Sb40", "method": "A stack is periodic, with two abrupt interfaces on GaSb(001), and has no native oxide, interlayer, hydrogen or fixed charge. Both of the channel's faces end in Ga. The insulator has just enough extra anions to take the electrons of the faces' cut bonds. The insulator was melted and quenched between the faces by the learned potential PET-MAD, with every mass set to 25 u, under restraints that keep the channel whole, its back bonds free of anions, the anions apart and the film unpolarised. Then r²SCAN relaxed it for up to about eight steps at one k-point, with the channel's inner planes held, and lined up the two sides by the potentials at their atoms. The insulator's edges are medians over 6 cells of the glass alone, which PET-MAD quenched and r²SCAN relaxed. They are from PBE0 with 1/ε∞ of exact exchange, in one snapshot of PET-MAD's zero-point and 300 K vibrations. The channel's edges are HSE06's at r²SCAN's lattice, with the valence edge raised as spin–orbit coupling raises r²SCAN's. The code is our DFT code, but for the channel's lattice and spin–orbit shift and the glass's ε∞, which are VASP's.", "check_against_measurements": {"summary": "This method failed its check, against internal photoemission from one group on 12 channels and photoemission from seven groups on silicon. Between channels, a change in the insulator's conduction edge over the channel's valence edge was 0.68 eV off (root mean square), where 0.5 was allowed and predicting no change gives 0.70. A change of insulator was 0.69 eV off for electrons, against 0.64, and 0.87 for holes, against 0.92. Without silica, both were about twice as far off as predicting no change. Against internal photoemission, the conduction edges of insulators other than silica lay 0.5 eV too low on silicon, on average, and 0.5 eV too high on germanium. Barriers for holes were 0.7 eV too high on average, and Al₂O₃'s and HfO₂'s on silicon 0.9 to 2.3 eV too high. Nine of the alloy channels weren't compared, SiGe among them. The channel's gap, which the barrier for electrons subtracts, is unchecked, as are the density, the permittivity and the bonds.", "properties": {}}, "known_limit": "Where our DFT code holds a lanthanide's 4f shell in the core, it uses pslibrary's PAW files with an added f projector. That projector was set by agreement with VASP, so a repeat in VASP isn't wholly independent.", "caveats": ["The potential feels no long-range field, and it sets where the ions near the interface end up, and so the interface's dipole. Melting eight pairs again in r²SCAN moved their mean barriers by up to 0.7 eV, and the standard errors leave that out.", "A stack has a gap if r²SCAN gives it over 0.3 eV at its one k-point. The others are averaged in, and the mean is unsound if they are the majority.", "The learned potential treated Nd as La. DFT has Nd with its 4f shell in the core, so the edges leave out any 4f levels.", "By our own rule, a cell is partly crystallised if its cations' strongest Bragg peak is over half a perfect crystal's. Glassy ones have 0.15 to 0.4 of it, and some lie between.", "The hybrid's gaps of these glasses can miss those of real films by about 2 eV either way. Silica's is 9.9 eV against a measured 8.9 (Afanas'ev and Stesmans, 2000)."], "this_stack": {"electron_barrier_ev": 0.983, "hole_barrier_ev": 1.965, "r2scan_gap_at_one_k_point_ev": 0.949}, "mean_of_all_stacks": {"electron_barrier_ev": 1.509, "hole_barrier_ev": 1.439, "percent_with_a_gap": 60.0}, "partly_crystallised": false, "strongest_bragg_peak_of_the_cations": 0.146, "mean_atom_of_the_channel_faces": {"bonds_to_insulator_anions": 1.875, "bonds_to_insulator_cations": 0.25, "bonds_along_the_face": 0.0, "share_with_under_four_bonds": 0.188}, "largest_force_left_ev_angstrom": 0.272, "quench_ps": 13.8, "structure_from_learned_potential": {"lattice_angstrom": [[12.272, 0.0, 0.0], [0.0, 12.272, 0.0], [0.0, 0.0, 35.693]], "sites_fractional": [["Ga", 0.9669, 0.997, 0.439], ["Ga", 0.2953, 0.2931, 0.422], ["Ga", 0.9722, 0.4698, 0.425], ["Ga", 0.2408, 0.7763, 0.4347], ["Ga", 0.5171, 0.0096, 0.4298], ["Ga", 0.7831, 0.2899, 0.4315], ["Ga", 0.4513, 0.4883, 0.4398], ["Ga", 0.813, 0.7768, 0.4344], ["Sb", 0.1268, 0.3716, 0.3852], ["Sb", 0.3797, 0.1234, 0.387], ["Sb", 0.1088, 0.885, 0.3906], ["Sb", 0.3648, 0.6352, 0.3916], ["Sb", 0.6179, 0.3884, 0.3933], ["Sb", 0.8755, 0.134, 0.3888], ["Sb", 0.6343, 0.8658, 0.3917], ["Sb", 0.8803, 0.6277, 0.3836], ["Ga", 0.0012, 0.2467, 0.3432], ["Ga", 0.2457, 0.9992, 0.3449], ["Ga", 0.0036, 0.7521, 0.3427], ["Ga", 0.2514, 0.5051, 0.3445], ["Ga", 0.5076, 0.2574, 0.3454], ["Ga", 0.7495, 1.0, 0.3461], ["Ga", 0.5013, 0.751, 0.346], ["Ga", 0.7444, 0.502, 0.3454], ["Sb", 0.125, 0.125, 0.3008], ["Sb", 0.375, 0.375, 0.3008], ["Sb", 0.125, 0.625, 0.3008], ["Sb", 0.375, 0.875, 0.3008], ["Sb", 0.625, 0.125, 0.3008], ["Sb", 0.875, 0.375, 0.3008], ["Sb", 0.625, 0.625, 0.3008], ["Sb", 0.875, 0.875, 0.3008], ["Ga", 0.0, 0.0, 0.2579], ["Ga", 0.25, 0.25, 0.2579], ["Ga", 0.0, 0.5, 0.2579], ["Ga", 0.25, 0.75, 0.2579], ["Ga", 0.5, 0.0, 0.2579], ["Ga", 0.75, 0.25, 0.2579], ["Ga", 0.5, 0.5, 0.2579], ["Ga", 0.75, 0.75, 0.2579], ["Sb", 0.125, 0.375, 0.2149], ["Sb", 0.375, 0.125, 0.2149], ["Sb", 0.125, 0.875, 0.2149], ["Sb", 0.375, 0.625, 0.2149], ["Sb", 0.625, 0.375, 0.2149], ["Sb", 0.875, 0.125, 0.2149], ["Sb", 0.625, 0.875, 0.2149], ["Sb", 0.875, 0.625, 0.2149], ["Ga", 0.0, 0.25, 0.1719], ["Ga", 0.25, 0.0, 0.1719], ["Ga", 0.0, 0.75, 0.1719], ["Ga", 0.25, 0.5, 0.1719], ["Ga", 0.5, 0.25, 0.1719], ["Ga", 0.75, 0.0, 0.1719], ["Ga", 0.5, 0.75, 0.1719], ["Ga", 0.75, 0.5, 0.1719], ["Sb", 0.125, 0.125, 0.1289], ["Sb", 0.375, 0.375, 0.1289], ["Sb", 0.125, 0.625, 0.1289], ["Sb", 0.375, 0.875, 0.1289], ["Sb", 0.625, 0.125, 0.1289], ["Sb", 0.875, 0.375, 0.1289], ["Sb", 0.625, 0.625, 0.1289], ["Sb", 0.875, 0.875, 0.1289], ["Ga", 0.0105, 0.9884, 0.0868], ["Ga", 0.2625, 0.2421, 0.0836], ["Ga", 0.0044, 0.4925, 0.0843], ["Ga", 0.2562, 0.7483, 0.0852], ["Ga", 0.5019, 0.9972, 0.0847], ["Ga", 0.7532, 0.2507, 0.086], ["Ga", 0.5036, 0.4948, 0.0863], ["Ga", 0.7515, 0.7508, 0.084], ["Sb", 0.1386, 0.3695, 0.0378], ["Sb", 0.38, 0.1115, 0.0394], ["Sb", 0.1293, 0.8627, 0.039], ["Sb", 0.3881, 0.6264, 0.0426], ["Sb", 0.6369, 0.384, 0.0429], ["Sb", 0.8885, 0.1186, 0.0473], ["Sb", 0.6294, 0.8798, 0.0368], ["Sb", 0.8706, 0.6134, 0.043], ["Ga", 0.039, 0.2018, 0.0026], ["Ga", 0.2079, 0.9744, 0.9811], ["Ga", 0.0244, 0.6997, 0.0023], ["Ga", 0.2507, 0.5218, 0.9983], ["Ga", 0.5387, 0.229, 0.0053], ["Ga", 0.7617, 0.0225, 0.9975], ["Ga", 0.5451, 0.7067, 0.9953], ["Ga", 0.7438, 0.515, 0.9908], ["Mg", 0.0219, 0.6889, 0.5605], ["O", 0.2768, 0.1137, 0.8806], ["O", 0.3246, 0.5137, 0.9522], ["O", 0.0479, 0.5507, 0.4603], ["Mg", 0.1021, 0.6567, 0.9308], ["N", 0.9301, 0.3647, 0.6788], ["O", 0.0246, 0.5491, 0.5352], ["N", 0.8229, 0.7026, 0.4785], ["O", 0.7744, 0.778, 0.7823], ["O", 0.3868, 0.63, 0.754], ["Nd", 0.8346, 0.8374, 0.8481], ["O", 0.4974, 0.2897, 0.781], ["Nd", 0.3893, 0.9406, 0.7226], ["O", 0.9039, 0.3802, 0.8752], ["O", 0.7105, 0.279, 0.7081], ["O", 0.2867, 0.9353, 0.6584], ["O", 0.7435, 0.7546, 0.5513], ["Nd", 0.1829, 0.4982, 0.4974], ["Mg", 0.469, 0.5209, 0.5368], ["O", 0.4394, 0.5948, 0.8949], ["N", 0.2561, 0.8002, 0.4846], ["Mg", 0.3036, 0.6575, 0.5845], ["Mg", 0.3818, 0.7928, 0.6468], ["Mg", 0.3429, 0.5614, 0.6756], ["O", 0.1849, 0.3138, 0.9095], ["O", 0.6986, 0.9439, 0.8675], ["O", 0.5242, 0.9997, 0.5711], ["Nd", 0.524, 0.3033, 0.6746], ["Mg", 0.5693, 0.3093, 0.5873], ["O", 0.7537, 0.2307, 0.821], ["Mg", 0.8403, 0.2342, 0.8681], ["Nd", 0.1924, 0.1586, 0.7685], ["Nd", 0.4224, 0.0559, 0.6287], ["Mg", 0.9011, 0.4939, 0.7195], ["Mg", 0.1208, 0.8865, 0.5086], ["N", 0.4882, 0.2654, 0.9566], ["Mg", 0.5481, 0.9811, 0.8752], ["O", 0.6821, 0.1577, 0.9849], ["Nd", 0.3461, 0.4464, 0.7573], ["Nd", 0.91, 0.2344, 0.7243], ["O", 0.5743, 0.5961, 0.5708], ["O", 0.2347, 0.8155, 0.8256], ["Nd", 0.1575, 0.6516, 0.742], ["N", 0.428, 0.2499, 0.6193], ["Mg", 0.5278, 0.5475, 0.623], ["Nd", 0.8549, 0.7298, 0.6807], ["Mg", 0.7111, 0.044, 0.4809], ["Mg", 0.8345, 0.8364, 0.5139], ["N", 0.5392, 0.0445, 0.4783], ["O", 0.3642, 0.5343, 0.6188], ["Nd", 0.09, 0.7083, 0.847], ["O", 0.9982, 0.9124, 0.8706], ["N", 0.8787, 0.3881, 0.4564], ["Mg", 0.7585, 0.403, 0.671], ["O", 0.6426, 0.5154, 0.7822], ["O", 0.7312, 0.7793, 0.6293], ["O", 0.3663, 0.5222, 0.8225], ["Nd", 0.9855, 0.4476, 0.8204], ["Nd", 0.5163, 0.4514, 0.94], ["O", 0.5686, 0.015, 0.9273], ["Mg", 0.6541, 0.8732, 0.7598], ["O", 0.7783, 0.7364, 0.9023], ["Nd", 0.404, 0.718, 0.8116], ["O", 0.2149, 0.8521, 0.7366], ["O", 0.9693, 0.7167, 0.9539], ["Mg", 0.3502, 0.6691, 0.9336], ["Nd", 0.0231, 0.3905, 0.9311], ["N", 0.8211, 0.4297, 0.9558], ["O", 0.6542, 0.2261, 0.5494], ["N", 0.0225, 0.8363, 0.6602], ["O", 0.7264, 0.2042, 0.4712], ["O", 0.3205, 0.5836, 0.536], ["O", 0.7574, 0.5499, 0.697], ["O", 0.8468, 0.0034, 0.8126], ["O", 0.4666, 0.3696, 0.5476], ["O", 0.7356, 0.094, 0.6203], ["O", 0.8764, 0.0506, 0.702], ["O", 0.486, 0.5703, 0.483], ["N", 0.3616, 0.3736, 0.4587], ["Mg", 0.5099, 0.1388, 0.7531], ["Nd", 0.1266, 0.3511, 0.674], ["O", 0.1582, 0.3474, 0.5385], ["O", 0.4624, 0.7749, 0.9533], ["Mg", 0.8, 0.2601, 0.9582], ["O", 0.0962, 0.2192, 0.7177], ["O", 0.0394, 0.0168, 0.485], ["O", 0.1525, 0.7095, 0.5912], ["O", 0.2543, 0.7041, 0.6704], ["O", 0.3418, 0.1511, 0.5149], ["Nd", 0.5704, 0.8046, 0.5806], ["Nd", 0.4027, 0.2119, 0.8352], ["N", 0.4616, 0.4601, 0.7055], ["Nd", 0.8241, 0.5447, 0.9024], ["O", 0.1315, 0.6031, 0.9819], ["O", 0.5406, 0.0827, 0.8345], ["Mg", 0.9155, 0.6866, 0.7756], ["Mg", 0.0412, 0.4239, 0.5699], ["O", 0.0169, 0.7996, 0.7909], ["Mg", 0.6723, 0.0725, 0.5676], ["O", 0.2278, 0.7211, 0.9036], ["Mg", 0.1757, 0.8456, 0.6838], ["O", 0.9246, 0.6533, 0.6076], ["Nd", 0.6767, 0.0406, 0.6843], ["N", 0.3658, 0.0637, 0.7733], ["O", 0.4401, 0.8795, 0.858], ["Mg", 0.7164, 0.6398, 0.8056], ["Nd", 0.2621, 0.9129, 0.8886], ["Nd", 0.8913, 0.2002, 0.6094], ["O", 0.7503, 0.1773, 0.9107], ["O", 0.7727, 0.9966, 0.5294], ["O", 0.8914, 0.3726, 0.5796], ["Nd", 0.4016, 0.9593, 0.5204], ["N", 0.9802, 0.8545, 0.5496], ["O", 0.7, 0.8413, 0.7077], ["Nd", 0.6929, 0.3341, 0.7726], ["Mg", 0.9702, 0.9901, 0.6642], ["Nd", 0.5733, 0.5949, 0.7222], ["N", 0.829, 0.9607, 0.955], ["N", 0.6458, 0.4151, 0.6271], ["O", 0.432, 0.3555, 0.8794], ["Nd", 0.1221, 0.9092, 0.5995], ["Nd", 0.5394, 0.4784, 0.8414], ["O", 0.2007, 0.9875, 0.5447], ["N", 0.072, 0.542, 0.8892], ["O", 0.9576, 0.2211, 0.9582], ["Nd", 0.3131, 0.3714, 0.588], ["O", 0.3358, 0.9959, 0.9519], ["Mg", 0.991, 0.0396, 0.8348], ["Nd", 0.1546, 0.1598, 0.521], ["Mg", 0.4764, 0.9341, 0.9621], ["O", 0.9986, 0.1595, 0.8706], ["O", 0.7732, 0.5, 0.5241], ["Mg", 0.1557, 0.8918, 0.7855], ["N", 0.2098, 0.4894, 0.7074], ["Nd", 0.4985, 0.2383, 0.4985], ["O", 0.2141, 0.282, 0.8213], ["O", 0.8874, 0.3942, 0.765], ["O", 0.5881, 0.6739, 0.8359], ["N", 0.4969, 0.1074, 0.6948], ["O", 0.4987, 0.8488, 0.7719], ["Nd", 0.6593, 0.6504, 0.5037], ["Mg", 0.6998, 0.0773, 0.8155], ["Mg", 0.909, 0.5583, 0.4929], ["O", 0.0213, 0.0702, 0.6219], ["Mg", 0.6029, 0.1698, 0.9351], ["O", 0.1453, 0.118, 0.977], ["Nd", 0.819, 0.3066, 0.5181], ["O", 0.8714, 0.6098, 0.8243], ["Mg", 0.152, 0.2137, 0.8669], ["Mg", 0.383, 0.6986, 0.5008], ["O", 0.5077, 0.6725, 0.6624], ["Nd", 0.9944, 0.0389, 0.9278], ["Mg", 0.4575, 0.967, 0.8076], ["O", 0.1171, 0.5748, 0.8022], ["Nd", 0.9179, 0.9455, 0.7583], ["O", 0.9576, 0.1692, 0.5463], ["Nd", 0.3117, 0.1939, 0.9419], ["Nd", 0.7729, 0.529, 0.5878], ["O", 0.6513, 0.0397, 0.7615], ["Nd", 0.5867, 0.7169, 0.8997], ["O", 0.1323, 0.4436, 0.6148], ["N", 0.0681, 0.0328, 0.7851], ["Nd", 0.0919, 0.6213, 0.6429], ["N", 0.6336, 0.6099, 0.9681], ["O", 0.5047, 0.7889, 0.5181], ["O", 0.646, 0.5115, 0.8918], ["O", 0.5161, 0.9037, 0.6535], ["Mg", 0.8417, 0.8005, 0.9474], ["Mg", 0.9316, 0.0187, 0.5322], ["O", 0.1344, 0.9231, 0.9388], ["Mg", 0.8463, 0.7914, 0.5913], ["Nd", 0.2693, 0.4773, 0.879], ["Mg", 0.7296, 0.0147, 0.915], ["Mg", 0.6147, 0.7914, 0.665], ["N", 0.9722, 0.6411, 0.7243], ["O", 0.8386, 0.9252, 0.4559], ["O", 0.3831, 0.7917, 0.5925]]}, "structure_after_r2scan": {"lattice_angstrom": [[12.272, 0.0, 0.0], [0.0, 12.272, 0.0], [0.0, 0.0, 35.693]], "sites_fractional": [["Ga", 0.9557, 0.999, 0.4408], ["Ga", 0.2895, 0.293, 0.4222], ["Ga", 0.9673, 0.4683, 0.4276], ["Ga", 0.2332, 0.7891, 0.4365], ["Ga", 0.5081, 0.0133, 0.4308], ["Ga", 0.7761, 0.2908, 0.4335], ["Ga", 0.4409, 0.4905, 0.4404], ["Ga", 0.7978, 0.7776, 0.4346], ["Sb", 0.1206, 0.3727, 0.386], ["Sb", 0.3757, 0.1253, 0.3864], ["Sb", 0.0989, 0.8881, 0.3912], ["Sb", 0.357, 0.6396, 0.3931], ["Sb", 0.6138, 0.3914, 0.3946], ["Sb", 0.8699, 0.1377, 0.3901], ["Sb", 0.63, 0.871, 0.3922], ["Sb", 0.8763, 0.6274, 0.3854], ["Ga", 0.9994, 0.2444, 0.3434], ["Ga", 0.2421, 0.9973, 0.3454], ["Ga", 0.0003, 0.7484, 0.3434], ["Ga", 0.249, 0.5052, 0.3453], ["Ga", 0.5084, 0.2583, 0.3458], ["Ga", 0.7497, 0.0013, 0.3463], ["Ga", 0.4997, 0.7497, 0.3468], ["Ga", 0.7431, 0.5017, 0.3459], ["Sb", 0.125, 0.125, 0.3008], ["Sb", 0.375, 0.375, 0.3008], ["Sb", 0.125, 0.625, 0.3008], ["Sb", 0.375, 0.875, 0.3008], ["Sb", 0.625, 0.125, 0.3008], ["Sb", 0.875, 0.375, 0.3008], ["Sb", 0.625, 0.625, 0.3008], ["Sb", 0.875, 0.875, 0.3008], ["Ga", 0.0, 0.0, 0.2579], ["Ga", 0.25, 0.25, 0.2579], ["Ga", 0.0, 0.5, 0.2579], ["Ga", 0.25, 0.75, 0.2579], ["Ga", 0.5, 0.0, 0.2579], ["Ga", 0.75, 0.25, 0.2579], ["Ga", 0.5, 0.5, 0.2579], ["Ga", 0.75, 0.75, 0.2579], ["Sb", 0.125, 0.375, 0.2149], ["Sb", 0.375, 0.125, 0.2149], ["Sb", 0.125, 0.875, 0.2149], ["Sb", 0.375, 0.625, 0.2149], ["Sb", 0.625, 0.375, 0.2149], ["Sb", 0.875, 0.125, 0.2149], ["Sb", 0.625, 0.875, 0.2149], ["Sb", 0.875, 0.625, 0.2149], ["Ga", 0.0, 0.25, 0.1719], ["Ga", 0.25, 0.0, 0.1719], ["Ga", 0.0, 0.75, 0.1719], ["Ga", 0.25, 0.5, 0.1719], ["Ga", 0.5, 0.25, 0.1719], ["Ga", 0.75, 0.0, 0.1719], ["Ga", 0.5, 0.75, 0.1719], ["Ga", 0.75, 0.5, 0.1719], ["Sb", 0.125, 0.125, 0.1289], ["Sb", 0.375, 0.375, 0.1289], ["Sb", 0.125, 0.625, 0.1289], ["Sb", 0.375, 0.875, 0.1289], ["Sb", 0.625, 0.125, 0.1289], ["Sb", 0.875, 0.375, 0.1289], ["Sb", 0.625, 0.625, 0.1289], ["Sb", 0.875, 0.875, 0.1289], ["Ga", 0.0073, 0.9913, 0.086], ["Ga", 0.261, 0.2427, 0.0829], ["Ga", 0.0021, 0.4936, 0.0838], ["Ga", 0.2555, 0.7503, 0.084], ["Ga", 0.5013, 0.9968, 0.0839], ["Ga", 0.7532, 0.2508, 0.0855], ["Ga", 0.5034, 0.4961, 0.0857], ["Ga", 0.7535, 0.7486, 0.0834], ["Sb", 0.1353, 0.3709, 0.037], ["Sb", 0.3757, 0.1085, 0.0385], ["Sb", 0.1254, 0.8675, 0.038], ["Sb", 0.3871, 0.6265, 0.0414], ["Sb", 0.6342, 0.3811, 0.042], ["Sb", 0.8839, 0.1189, 0.0454], ["Sb", 0.628, 0.8761, 0.0361], ["Sb", 0.8672, 0.6095, 0.0408], ["Ga", 0.0323, 0.2089, 0.0003], ["Ga", 0.1932, 0.9783, 0.9779], ["Ga", 0.0221, 0.7046, 0.0022], ["Ga", 0.2464, 0.5239, 0.997], ["Ga", 0.5267, 0.2319, 0.0038], ["Ga", 0.7514, 0.0235, 0.996], ["Ga", 0.5401, 0.7065, 0.9931], ["Ga", 0.7354, 0.5101, 0.9883], ["Mg", 0.0022, 0.6901, 0.562], ["O", 0.2726, 0.1091, 0.8769], ["O", 0.3169, 0.5151, 0.9497], ["O", 0.0397, 0.5525, 0.4626], ["Mg", 0.0906, 0.6463, 0.9307], ["N", 0.9076, 0.3684, 0.6771], ["O", 0.0084, 0.5486, 0.5375], ["N", 0.8068, 0.6994, 0.4781], ["O", 0.7511, 0.7876, 0.7814], ["O", 0.3664, 0.6323, 0.753], ["Nd", 0.8161, 0.8386, 0.8461], ["O", 0.4765, 0.2954, 0.7793], ["Nd", 0.3656, 0.9398, 0.7219], ["O", 0.8739, 0.3811, 0.8664], ["O", 0.6871, 0.2772, 0.7056], ["O", 0.2559, 0.9371, 0.6556], ["O", 0.7286, 0.7468, 0.5516], ["Nd", 0.1658, 0.4916, 0.5013], ["Mg", 0.4486, 0.5225, 0.5365], ["O", 0.4298, 0.5947, 0.8939], ["N", 0.2522, 0.8207, 0.4861], ["Mg", 0.2829, 0.6587, 0.5845], ["Mg", 0.3581, 0.7938, 0.6476], ["Mg", 0.3206, 0.5591, 0.6758], ["O", 0.1817, 0.3129, 0.9042], ["O", 0.6674, 0.9097, 0.8726], ["O", 0.5034, 0.9958, 0.5747], ["Nd", 0.5019, 0.305, 0.6713], ["Mg", 0.5469, 0.3123, 0.5856], ["O", 0.7166, 0.2431, 0.8147], ["Mg", 0.7954, 0.2441, 0.8622], ["Nd", 0.173, 0.156, 0.7666], ["Nd", 0.4002, 0.0556, 0.6311], ["Mg", 0.8762, 0.4999, 0.7172], ["Mg", 0.109, 0.8926, 0.511], ["N", 0.472, 0.2692, 0.9551], ["Mg", 0.5262, 0.9773, 0.8735], ["O", 0.6702, 0.1583, 0.9829], ["Nd", 0.327, 0.4506, 0.7577], ["Nd", 0.8887, 0.2415, 0.7229], ["O", 0.5556, 0.598, 0.5701], ["O", 0.2109, 0.8151, 0.8249], ["Nd", 0.1392, 0.6526, 0.7403], ["N", 0.3985, 0.2489, 0.6188], ["Mg", 0.5077, 0.551, 0.6225], ["Nd", 0.8338, 0.7374, 0.6778], ["Mg", 0.6946, 0.0467, 0.4837], ["Mg", 0.8192, 0.8328, 0.514], ["N", 0.5235, 0.0465, 0.4798], ["O", 0.3441, 0.5345, 0.6188], ["Nd", 0.0747, 0.7015, 0.8462], ["O", 0.9649, 0.9246, 0.8723], ["N", 0.8733, 0.3869, 0.4594], ["Mg", 0.7342, 0.4047, 0.6695], ["O", 0.6158, 0.5228, 0.7812], ["O", 0.7031, 0.7916, 0.6278], ["O", 0.341, 0.5328, 0.8232], ["Nd", 0.9511, 0.4618, 0.8146], ["Nd", 0.5056, 0.4556, 0.9366], ["O", 0.5491, 0.021, 0.9254], ["Mg", 0.6317, 0.8763, 0.7569], ["O", 0.7779, 0.7282, 0.8999], ["Nd", 0.3835, 0.7225, 0.811], ["O", 0.1916, 0.8532, 0.7368], ["O", 0.9633, 0.7141, 0.9541], ["Mg", 0.341, 0.6732, 0.9317], ["Nd", 0.001, 0.3593, 0.9146], ["N", 0.809, 0.4247, 0.952], ["O", 0.6313, 0.2267, 0.5483], ["N", 0.9951, 0.8426, 0.6605], ["O", 0.719, 0.2026, 0.472], ["O", 0.2996, 0.589, 0.5346], ["O", 0.73, 0.5494, 0.6973], ["O", 0.8157, 0.0166, 0.8156], ["O", 0.4405, 0.3716, 0.5477], ["O", 0.7153, 0.1021, 0.622], ["O", 0.8544, 0.0579, 0.7045], ["O", 0.4736, 0.5735, 0.4835], ["N", 0.3564, 0.3721, 0.4594], ["Mg", 0.4818, 0.1464, 0.7492], ["Nd", 0.1017, 0.3562, 0.6755], ["O", 0.1414, 0.3428, 0.5418], ["O", 0.4602, 0.7755, 0.9501], ["Mg", 0.7872, 0.2581, 0.9574], ["O", 0.0734, 0.2216, 0.7176], ["O", 0.0272, 0.0229, 0.4873], ["O", 0.1324, 0.7133, 0.5931], ["O", 0.2286, 0.7043, 0.6719], ["O", 0.3199, 0.1486, 0.5124], ["Nd", 0.5531, 0.8016, 0.5789], ["Nd", 0.3921, 0.2164, 0.8325], ["N", 0.4425, 0.4544, 0.7058], ["Nd", 0.8137, 0.5417, 0.9012], ["O", 0.1415, 0.6238, 0.9825], ["O", 0.5248, 0.0788, 0.8321], ["Mg", 0.8945, 0.6971, 0.7727], ["Mg", 0.02, 0.4226, 0.572], ["O", 0.9845, 0.8098, 0.7942], ["Mg", 0.6496, 0.0742, 0.5694], ["O", 0.2134, 0.7146, 0.9005], ["Mg", 0.1493, 0.8485, 0.684], ["O", 0.8984, 0.6556, 0.6105], ["Nd", 0.657, 0.0495, 0.6865], ["N", 0.3455, 0.0681, 0.7706], ["O", 0.4126, 0.8827, 0.8553], ["Mg", 0.6911, 0.6477, 0.8036], ["Nd", 0.2437, 0.9121, 0.8859], ["Nd", 0.8694, 0.2029, 0.6094], ["O", 0.7327, 0.1757, 0.9072], ["O", 0.7521, 0.9935, 0.532], ["O", 0.8679, 0.3758, 0.5805], ["Nd", 0.3876, 0.9639, 0.5212], ["N", 0.962, 0.856, 0.5508], ["O", 0.689, 0.8508, 0.7055], ["Nd", 0.6623, 0.3481, 0.7663], ["Mg", 0.9469, 0.9978, 0.6658], ["Nd", 0.5461, 0.5948, 0.7204], ["N", 0.8173, 0.9622, 0.9528], ["N", 0.6228, 0.4175, 0.6255], ["O", 0.4203, 0.3582, 0.8756], ["Nd", 0.0965, 0.9123, 0.6011], ["Nd", 0.5175, 0.49, 0.8403], ["O", 0.1831, 0.9927, 0.5489], ["N", 0.0509, 0.5365, 0.8877], ["O", 0.944, 0.2192, 0.9573], ["Nd", 0.2912, 0.3741, 0.5891], ["O", 0.3199, 0.9932, 0.9482], ["Mg", 0.9659, 0.0504, 0.8366], ["Nd", 0.1362, 0.1564, 0.5223], ["Mg", 0.461, 0.9347, 0.9592], ["O", 0.9947, 0.1721, 0.8727], ["O", 0.7503, 0.4976, 0.5242], ["Mg", 0.1268, 0.8929, 0.7857], ["N", 0.1888, 0.49, 0.709], ["Nd", 0.473, 0.2399, 0.4992], ["O", 0.2111, 0.2716, 0.8159], ["O", 0.8602, 0.3981, 0.7622], ["O", 0.5632, 0.6814, 0.8343], ["N", 0.4751, 0.1174, 0.6922], ["O", 0.4752, 0.8523, 0.7693], ["Nd", 0.6445, 0.6485, 0.5044], ["Mg", 0.672, 0.0909, 0.8083], ["Mg", 0.8938, 0.556, 0.4932], ["O", 0.9984, 0.0736, 0.6225], ["Mg", 0.5877, 0.1723, 0.9335], ["O", 0.1381, 0.1252, 0.9733], ["Nd", 0.7982, 0.3076, 0.5197], ["O", 0.8476, 0.6168, 0.8208], ["Mg", 0.1508, 0.2089, 0.8626], ["Mg", 0.3702, 0.7048, 0.5004], ["O", 0.4899, 0.6732, 0.6624], ["Nd", 0.9782, 0.0431, 0.927], ["Mg", 0.4329, 0.97, 0.8057], ["O", 0.0893, 0.5816, 0.7987], ["Nd", 0.8892, 0.9582, 0.7611], ["O", 0.9304, 0.1735, 0.5469], ["Nd", 0.3005, 0.1895, 0.9375], ["Nd", 0.7508, 0.5305, 0.587], ["O", 0.6317, 0.0435, 0.7565], ["Nd", 0.5848, 0.7154, 0.898], ["O", 0.1113, 0.447, 0.6168], ["N", 0.0434, 0.0388, 0.7864], ["Nd", 0.0709, 0.623, 0.6436], ["N", 0.6223, 0.6034, 0.9663], ["O", 0.4943, 0.7918, 0.5177], ["O", 0.6349, 0.5164, 0.8883], ["O", 0.4794, 0.9035, 0.6641], ["Mg", 0.8425, 0.8027, 0.9432], ["Mg", 0.9105, 0.0203, 0.5336], ["O", 0.1173, 0.9273, 0.9362], ["Mg", 0.8245, 0.7963, 0.5914], ["Nd", 0.2609, 0.4812, 0.8814], ["Mg", 0.7105, 0.0093, 0.9134], ["Mg", 0.5918, 0.7984, 0.6658], ["N", 0.9531, 0.6465, 0.7214], ["O", 0.8314, 0.9235, 0.4584], ["O", 0.3716, 0.7846, 0.5939]]}, "definitions": "The barrier for holes is the channel's valence edge less the insulator's, and that for electrons is the insulator's conduction edge less the channel's. By our own rule, the glass's valence edge passes over one filled level for every 20 anions, which in oxides usually puts it 0.2 to 0.7 eV under the highest, and with nitrogen can put it further. Its conduction edge passes over up to as many empty levels that are spread over fewer than ten atoms.", "run_times": ["r²SCAN and HSE06 on the channel's crystal in our DFT code (8 atoms): 64 s on 16 vCPUs (AMD EPYC).", "melt, quench and vibrations of the glass with PET-MAD, 6 runs (111 atoms): 1,107 to 4,014 s each on 4 vCPUs (AMD EPYC, Intel Xeon).", "r²SCAN relaxation of the glass in our DFT code, 6 runs (111 atoms): 157 to 807 s each on 16 vCPUs (AMD EPYC, Intel Xeon).", "levels of the glass in our DFT code, once with HSE06 and twice with dielectric-dependent PBE0, 6 runs (111 atoms): 294 to 798 s each on 16 vCPUs (AMD EPYC, Intel Xeon).", "melt and quench of the insulator on the channel with PET-MAD, 10 runs (265 atoms): 499 to 1,721 s each on 16 vCPUs (AMD EPYC, Intel Xeon).", "r²SCAN relaxation of the stack in our DFT code, 10 runs (265 atoms): 516 to 1,469 s each on 16 vCPUs (AMD EPYC, Intel Xeon)."]}